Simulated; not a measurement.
{"formula": "Na2LiBiI6", "space_group": "R3", "property": "relaxed structure and formation energy", "method": {"name": "r²SCAN+rVV10", "program": "dft"}, "notes": ["A learned potential took the relaxation's first steps, and DFT finished it. No distortion of lower symmetry was looked for, except any that an order of spins or orbitals brings, so the crystal may be unstable against one.", "The values with spin–orbit coupling rest on a further run, with no atom moved. All the others leave it out. In our tests on four compounds of Pb, formation energies lay 0.12 eV per atom below measured enthalpies on average without the coupling, and 0.03 below with it.", "The hull is built from a list of measured and predicted phases of these elements, in the same method. Most of those were relaxed by a learned potential and then loosely by DFT, which in a few left the potential's cell as it was.", "Without spin–orbit coupling, which lowers free atoms of Tl, Pb, Bi and Po, the cohesive energy is too high.", "A label such as Na1 counts that element's sites, in the structure's order.", "The formation energy is relative to bcc Na, bcc Li, rhombohedral Bi and solid I₂.", "Without spin–orbit coupling, the gap in r²SCAN+rVV10 of a compound of Pb, Bi or Po can be far wider than the real one, as it is in PbTe and Bi₂Te₃.", "With spin–orbit coupling a gap in r²SCAN+rVV10 is usually too narrow, so it needn't be nearer the real one than the gap without."], "structure": {"cell": {"a": 7.609, "c": 22.117}, "sites": [["Na", "3a", 0, 0, 0], ["Na", "3a", 0, 0, 0.4967], ["Li", "3a", 0, 0, 0.6664], ["Bi", "3a", 0, 0, 0.3238], ["I", "9b", 0.0038, 0.3318, 0.5812], ["I", "9b", -0.0029, 0.6484, 0.0749]], "relaxed_in": "r²SCAN+rVV10", "before_relaxation": {"source": "a calculated one from the Alexandria database", "space_group": "R3", "cell": {"a": 7.76, "c": 23.271}, "sites": [["Na", "3a", 0, 0, 0], ["Na", "3a", 0, 0, 0.496], ["Li", "3a", 0, 0, 0.6646], ["Bi", "3a", 0, 0, 0.3239], ["I", "9b", 0.0006, 0.322, 0.586], ["I", "9b", 0.0032, 0.6461, 0.0712]]}}, "values": {"formation_energy_eV_per_atom": -1.054, "energy_above_hull_meV_per_atom": 19, "cohesive_energy_eV_per_atom": 2.57, "band_gap_eV": 3.3, "gap_is_direct": false, "least_direct_gap_eV": 3.34, "density_g_per_cm3": 4.6, "volume_Å3_per_atom": 36.97, "magnetic_order": "none", "formation_energy_with_spin_orbit_eV_per_atom": -1.011, "band_gap_with_spin_orbit_eV": 2.09, "least_direct_gap_with_spin_orbit_eV": 2.15, "dimensions_of_bonding": 3, "is_polar": true, "nearest_neighbours_Å": {"Li–I": 2.97, "Bi–I": 3.07, "Na–I": 3.13}, "neighbours": {"Na1": "6 I (3 at 3.14 and 3 at 3.16 Å) [NaI₆ octahedron, angles 88 to 95°]", "Na2": "6 I (3 at 3.13 and 3 at 3.17 Å) [NaI₆ octahedron, angles 86 to 95°]", "Li": "6 I (3 at 2.97 and 3 at 3.14 Å) [LiI₆ octahedron]", "Bi": "6 I (3 at 3.07 and 3 at 3.11 Å) [BiI₆ octahedron]", "I1": "1 Bi at 3.07 Å, 2 Na at 3.13 and 3.16 Å and 1 Li at 3.14 Å", "I2": "1 Li at 2.97 Å, 1 Bi at 3.11 Å and 2 Na at 3.14 and 3.17 Å"}, "shortest_distances_of_other_pairs_Å": {"Na–Li": 3.75, "Na–Bi": 3.82}, "lowest_mixture_of_other_formulas": [{"formula": "LiBiI4", "space_group": "P2/c", "share_of_atoms": 0.6, "formation_energy_eV_per_atom": -0.807, "structure_is_from": "our own calculations"}, {"formula": "NaI", "space_group": "Fm-3m", "share_of_atoms": 0.4, "formation_energy_eV_per_atom": -1.472, "structure_is_from": "the Materials Project"}], "energy_above_that_mixture_meV_per_atom": 19}, "notes_on_the_results": {"notes": ["Through its 6 I, Na1 shares edges with 3 Li and 3 Bi, and corners with 6 Na (Na–I–Na 129 to 134°). Through its 6 I, Na2 shares faces with 1 Li and 1 Bi, and corners with 6 Na (Na–I–Na 129 to 134°), 3 Li and 3 Bi. Through its 6 I, Li shares a face with 1 Na, edges with 3 Na and 3 Bi, and corners with 3 Na. Through its 6 I, Bi shares a face with 1 Na, edges with 3 Na and 3 Li, and corners with 3 Na.", "Another structure of this formula, one from the Materials Project in space group Fm-3m, lies 202 meV per atom above the crystal.", "No moments survive from a start with parallel spins.", "The band gap is indirect, from a point near k = (0.25, −0.2, 0.33) to a point near k = (0.54, −0.14, 0.3). The least direct gap lies at a point near k = (0.27, −0.1, 0.21). Here k is in the reciprocal axes of the conventional cell."], "on_the_method": {"known_error": "On compounds with a large volume per atom in our tests, it missed measured formation enthalpies by 0.06 eV per atom and volumes by 1.7% on average. Its competing phases and elements may have used any of our builds. Put on one zero, their energies agreed within 0.13 meV per atom in nine of ten, but about one magnetic run in fifty ended in another state."}}, "run_times": {"relaxation_and_ground_state": ["The learned potential PET-MAD, first guess at the structure, which DFT may not use (10 atoms): 12 s on 4 vCPUs (AMD EPYC).", "r²SCAN+rVV10 single point, 2 runs (10 atoms): 10 s (16 k-points) and 18 s (25 k-points, spin-polarised) on 4 vCPUs (Intel Xeon).", "r²SCAN+rVV10 relaxation (10 atoms, 25 k-points, 7 steps): 30 s on 4 vCPUs (Intel Xeon).", "r²SCAN+rVV10 relaxation (10 atoms, 100 k-points, 2 steps): 12 s on 16 vCPUs (Intel Xeon).", "r²SCAN+rVV10 single point with band energies, 2 runs (10 atoms, 25 k-points): 8 s (bands at 56 k-points) and 15 s (bands at 52 k-points) on 16 vCPUs.", "r²SCAN+rVV10 single point with band energies (10 atoms, 25 k-points, bands at 30 k-points): 29 s on 4 vCPUs (Intel Xeon).", "r²SCAN+rVV10+SOC single point with band energies, 2 runs (10 atoms, 16 k-points): 12 s (bands at 12 k-points) and 18 s (with a search for the band edges over many further k-points) on 16 vCPUs (Intel Xeon).", "Together these used 24 vCPU-minutes."]}}